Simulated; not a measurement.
{"formula": "TeI4", "space_group": "P-1", "property": "Bader charges", "method": {"name": "r²SCAN+rVV10, with Bader's analysis of the density", "program": "our DFT code", "known_error": "In our tests on over 100 crystals, our DFT code's and VASP's mean charges of an element differed by 0.01 e in the median, and by about 0.3 e at most, in perchlorates, where our DFT code's match a calculation with all the electrons."}, "notes": ["Sites are numbered by element in the order of the structure's list, and are given only where an element's atoms differ by 0.05 e or more.", "A Bader charge is not an oxidation state: in a salt it's usually smaller, and in an alloy it also counts how the atoms share the space.", "Our own script averages the atoms' charges, and gives any maximum of the density on a bond between two like atoms of a non-metal or metalloid to those atoms.", "The values leave out spin–orbit coupling.", "The remaining notes are on the crystal's structure and ground state.", "With spin–orbit coupling a gap in r²SCAN+rVV10 is usually too narrow, so it needn't be nearer the real one than the gap without."], "caution": "The crystal's structure or ground state is in some doubt; see the notes after the results.", "values": {"mean_charges_e": {"Te": 0.87, "I": -0.22}, "charges_of_unlike_sites_e": {"I1": -0.27, "I2": -0.31, "I3": -0.19, "I4": -0.17, "I5": -0.16, "I6": -0.2, "I7": -0.25, "I8": -0.18}, "mean_basin_volumes_Å3": {"Te": 24.2, "I": 45.8}}, "structure": {"cell": {"a": 7.943, "b": 10.787, "c": 10.768, "alpha": 85.7, "beta": 71.47, "gamma": 71.84}, "sites": [["Te", "2i", -0.0013, 0.2173, 0.258], ["Te", "2i", 0.2819, 0.3592, 0.8511], ["I", "2i", 0.1237, 0.481, 0.6382], ["I", "2i", 0.1321, 0.6527, 0.9878], ["I", "2i", 0.1303, 0.1513, 0.4732], ["I", "2i", 0.1369, 0.9701, 0.1453], ["I", "2i", 0.3603, 0.1102, 0.7522], ["I", "2i", 0.3661, 0.7929, 0.619], ["I", "2i", 0.3876, 0.2651, 0.0916], ["I", "2i", 0.3749, 0.6059, 0.2768]], "relaxed_in": "r²SCAN+rVV10", "starting_structure": "a calculated one from the Open Quantum Materials Database"}, "ground_state": {"method": "r²SCAN+rVV10", "program": "our DFT code", "energy_above_hull_meV_per_atom": 0, "magnetic_order": "none"}, "notes_on_the_results": {"notes": ["The remaining notes are on the crystal's structure and ground state.", "The ground state's band edges weren't searched for again with spin–orbit coupling, so its gap with that may be too wide.", "In our tests on crystals of molecules, so narrow a gap in r²SCAN+rVV10 was typically 25 to 40% narrower than HSE06's, which may itself be too narrow."]}, "run_times": {"this_property": ["Our DFT code, r²SCAN+rVV10 single point with Bader charges (20 atoms, 60 k-points): 59 s on 16 vCPUs (Intel Xeon)."]}}